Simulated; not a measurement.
{"fragment": "SiH2CH3", "formula": "SiCH5", "covered_by": "iPr-dad*, 1 in the cell, or 0.6 a nm²", "abbreviations": {"iPr-dad": "1,4-diisopropyl-1,4-diazabutadiene, C8H16N2"}, "face": "CoSi(100)", "about": "Part of a network of reactions for the thermal atomic layer deposition of CoSi on itself. The slab was cut from the crystal at rev-vdW-DF2's lattice (a = 4.419 Å), and is 7.5 Å thick, with its lowest 50% of atoms held and Co and Si outermost. In rev-vdW-DF2 it had the lowest surface energy, by only 1 to 3%, of 29 endings of 6 low-index faces that aren't polar, each in its smallest cell, at chemical potentials midway between those of the film's equilibria with its two neighbouring solids. In rev-vdW-DF2's tests of this slab with Cl, CO and an adatom, a finer k-mesh than the energies' moved an energy of adsorption by up to 0.008 eV (0.5%), a wider cell (where the site was the same) by 0.005 eV (0.3%), and more held layers by 0.01 eV (0.7%), where the percentages are of those energies' mean size. The clean slab has no moment in rev-vdW-DF2, but r²SCAN+rVV10 has a magnetic state that is 20 meV an atom lower, which isn't used.", "method": "Plane-wave PAW DFT in our DFT code. rev-vdW-DF2 made the structures and vibrations, from starts that learned potentials proposed, and r²SCAN+rVV10, optB88-vdW and RPBE are single points on those structures. optB88-vdW is close kin to rev-vdW-DF2, so their agreement shows little. RPBE has no dispersion, so it binds large fragments too weakly, to the slab and to each other. A star marks what is adsorbed. Energies are electronic, with no zero-point energy unless they say so. PET-MAD ran with D3 dispersion. The slab is Co64Si64, with its lowest 64 atoms held, in a cell of 1.56 nm² by 25 Å, with a dipole correction. Its k-mesh is 2×2 shifted for structures and 2×2 shifted for energies, which are extrapolated from a Gaussian smearing of 0.2 eV. Each energy had a search for lower electronic states. rev-vdW-DF2's also tested for a magnet, and the other methods have spin only where it found one. In a bond or a structure the slab's atoms are marked (s) and the layer's (l), and z is from the slab's highest atom under the layer alone. Atoms count as bonded within 1.22 times the sum of their covalent radii plus 0.1 Å, and hollows of different stacking aren't told apart. Wavenumbers are with the slab held still, so by the reduced mass the stretch of a bond to one of its atoms is too low, by up to about half where that atom is much the lighter. The layer is held still too, so the stretch of a heavy atom's bond to one of its light atoms can be several times too low. The layer's copies are spectators, and whatever the equation names is added to them. Every structure has that same count, which stay whole on the slab but are arranged anew, and its energy is taken against the layer alone, as its own search arranged it, which needn't be the lowest way. What is added can squeeze the spectators into the rest of a small cell, which can cost more than on a wide face at this coverage. Only a metal atom that is added, bare or in a complex, may bond to spectators, and not if one of its ligands is their like. Any other bond to one counts as another species, and so as another step. Whether such a layer would form, or last at a process's temperature, isn't tested here.", "the_layer_alone_in_rev-vdW-DF2": {"copies_by_their_bonds": {"C to 1 Co; C to 1 Co and 1 Si; N to 1 Co and 1 Si; N to 1 Si": 1}}, "known_errors": ["Against 9 binding energies of H, O and small molecules on Ru, Rh and Ir, derived from measurements, the mean absolute error was 0.33 eV (29% of the mean size) in rev-vdW-DF2, 0.49 (43%) in r²SCAN+rVV10, 0.33 (29%) in optB88-vdW and 0.29 (25%) in RPBE. In rev-vdW-DF2, all of them were too strong. RPBE's error is mostly that of NH₃ and two alkanes, which it binds too weakly or not at all. In rev-vdW-DF2, 7 differences between them of over 0.2 eV (0.61 on average) were 25% off, and 100% had the right sign. So rev-vdW-DF2 missed our pass mark (0.2 eV and 25%, with differences under 50% off and 85% right in sign). Trends between faces are barely tested. No measured case had a halogen, a precursor or a large ligand, or was on Mo or a compound.", "That check is of clean faces. Among spectators only two values were checked, water's binding among O on Ru and CO's barrier to burning among O on Rh (with 0.44 of a layer, against the measured 0.5), and the mean absolute error was 0.18 eV (20% of the mean size) in rev-vdW-DF2, 0.33 (37%) in r²SCAN+rVV10, 0.18 (21%) in optB88-vdW and 0.27 (30%) in RPBE. These are too few for a pass.", "A lower arrangement may exist. A fragment that is no step's reactant has seldom had such a start.", "Of 161 random states and tops on covered faces, a search twice as long from another seed found one lower by over 0.1 eV for 29 (18%), by 1.12 eV at most, and only a higher one for 25. It found one for 1 of the 2 that had none.", "In 14 random cases with no spin in the narrower cells, VASP's r²SCAN+rVV10 gave the saddles' heights over their two ends within 0.008 eV of this program's on average (1.0% of their mean size), and 0.04 eV at worst."], "search": "The learned potential PET-MAD relaxed 72 starts, and then 32 changes to the lowest. Some were set aside, as it broke up (1 start). Another learned potential relaxed the lowest again. DFT relaxed 4 of the proposed structures.", "reaction": "CH4(g) + SiH4(g) → SiH2CH3* + 1.5 H2(g)", "its_energy_eV": {"covered": {"rev-vdW-DF2": -1.18, "r²SCAN+rVV10": -1.4, "optB88-vdW": -1.03, "RPBE": -0.28, "range": "1.12 eV, 115% of their mean size (0.37 eV without RPBE)", "signs": "agree"}, "clean": {"rev-vdW-DF2": -1.02, "r²SCAN+rVV10": -1.25, "optB88-vdW": -0.86, "RPBE": -0.24}}, "rise_from_the_clean_face_eV": {"rev-vdW-DF2": -0.16, "r²SCAN+rVV10": -0.16, "optB88-vdW": -0.17, "RPBE": -0.03, "range": "0.14 eV, 108% of their mean size (0.01 eV without RPBE)", "signs": "too near zero to tell"}, "in_rev-vdW-DF2": {"bonded": "Si to 2 Co and 2 Si; H to 1 Co", "bonded_on_the_clean_face": "Si to 2 Co and 2 Si; H to 1 Co", "bonds_to_the_slab_Å": {"Si5–Co(s)": [2.28, 2.36], "Si5–Si(s)": [2.79, 2.84], "H6–Co(s)": [1.57]}, "own_bonds_Å": {"C1–H2": 1.1, "C1–H3": 1.1, "C1–H4": 1.1, "C1–Si5": 1.89, "Si5–H6": 1.78, "Si5–H7": 1.51}, "bader_charge_e": 0.04, "bader_charges_e": {"C1": -0.7, "H2": 0.01, "H3": 0.02, "H4": 0.01, "Si5": 1.77, "H6": -0.41, "H7": -0.65}, "work_function_eV": {"the_layer_alone": 3.91, "with_it": 3.84}, "moment_of_the_cell_μB": {"the_layer_alone": 0.19, "with_it": 0.26}, "wavenumbers_cm-1": "80 108 117 194 215 281 510 631 654 688 743 869 878 1220 1391 1398 1683 2006 2925 3001 3014", "to_the_nearest_spectators_Å": ["Si5–H(l) 3.17"], "structure_Å": "C1 0.00 0.00 2.84; H2 -0.31 -1.04 2.65; H3 1.09 0.01 2.99; H4 -0.48 0.36 3.76; Si5 -0.42 1.19 1.42; H6 -2.19 1.35 1.56; H7 -0.09 2.54 2.03; Co(s) 0.27 0.73 -0.78; Si(s) -0.76 2.97 -0.77; Si(s) -1.31 -0.95 -0.13; Co(s) -2.20 1.25 -0.01; H(l) -2.39 3.65 1.75"}, "notes": ["Some of the clean face's values are from a cell of another width."], "doubts": ["Some of these results are doubtful; see the notes after them."], "notes_on_the_results": {"doubts": ["SiH2CH3* has a moment, but r²SCAN+rVV10 would make the whole slab a magnet. So that method ran without spin, and its energy includes rev-vdW-DF2's change with spin, of -0.00 eV.", "The layer alone has a moment, but r²SCAN+rVV10 would make the whole slab a magnet. So that method ran without spin, and its energy includes rev-vdW-DF2's change with spin, of -0.00 eV."]}, "run_times": ["a search for a fragment's layers with the learned potential PET-MAD (284 atoms): 8,229 s on 16 vCPUs (AMD EPYC).", "anneals by molecular dynamics, and relaxations with a learned potential, and not DFT (154 atoms): 117 s on one shared H100.", "relaxations with a learned potential, and not DFT, 2 runs (154 to 161 atoms): 2 to 3 s each on one shared H100.", "rev-vdW-DF2 relaxation of a slab in our DFT code, 9 runs (154 to 161 atoms): 309 to 703 s each on 16 vCPUs (AMD EPYC, Intel Xeon).", "rev-vdW-DF2 single point on a slab in our DFT code, with a search for lower electronic states, 5 runs (154 to 161 atoms): 78 to 3,207 s each on 16 vCPUs (AMD EPYC, Intel Xeon).", "a search for a fragment's poses with the learned potential PET-MAD (135 atoms): 248 s on 16 vCPUs (AMD EPYC).", "a search for a fragment's poses among spectators with the learned potential PET-MAD (161 atoms): 764 s on 16 vCPUs (Intel Xeon).", "r²SCAN+rVV10 single point on a slab in our DFT code, with a search for lower electronic states, 2 runs (154 to 161 atoms): 216 to 317 s each on 16 vCPUs (AMD EPYC, Intel Xeon).", "optB88-vdW single point on a slab in our DFT code, with a search for lower electronic states, 2 runs (154 to 161 atoms): 1,054 to 2,320 s each on 16 vCPUs (Intel Xeon).", "RPBE single point on a slab in our DFT code, with a search for lower electronic states, 2 runs (154 to 161 atoms): 922 to 1,480 s each on 16 vCPUs (AMD EPYC, Intel Xeon).", "rev-vdW-DF2 force constants of an adsorbate by finite differences in our DFT code, 2 runs (161 atoms): 433 to 750 s each on 16 vCPUs (AMD EPYC)."]}